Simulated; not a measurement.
{"formula": "(NH4)2MnF6", "space_group": "P6_3mc", "property": "orbital make-up of the electronic states", "method": {"name": "r²SCAN+U+rVV10 (U = 1.7 eV on Mn), with Löwdin's projections of the states", "program": "our DFT code", "known_error": "In our tests on eleven compounds of Cr to Ni, VASP's U, which acts on other orbitals than our DFT code's, gave the d states 1 to 9 points more of the valence edge, in one made the lowest empty state another band's, and moved the d states' centre up by up to 0.4 eV and the anion's p down by up to 0.6 in the five where those were compared, while another choice of orbitals often changes a share by 10 to 60% of itself."}, "notes": ["Our DFT code projects the states on free atoms' orbitals, made orthogonal by Löwdin's method, and our own script averages over energy, so counts and shares are approximate.", "A shell's centre is the mean energy of the middle 80% of its filled states, over all its element's atoms, and its marks are the means around their 10% and 90% points. Its count includes its share of the bonds, so a formally empty shell has one too.", "What a shell has below the lowest energy that is counted, as in the 2s bands of N, O and F, is left out, so its count can be short.", "Energies are from the valence-band top, and states are counted down to −12 eV. A shell may have gaps between its marks, so its centre is a mean and needn't be a level. Weight in a distant band can pull a mark far out, and the centre too.", "The U lowers the filled states of the shell that it acts on and raises the empty ones, so these figures depend on its size.", "The shares of the highest filled and the lowest empty state are means over any states that are degenerate with them. Those within 0.3 eV can differ, since a flatter band nearby can outweigh that state.", "The rest of the states lies in shells that aren't named, such as most elements' outer s, or in no orbital, as between the atoms. Most metals' empty p shells aren't projected on, so their neighbours' counts and shares take in part of that weight.", "The remaining notes are on the crystal's structure and ground state.", "In our tests on five chlorides and bromides, the gap in r²SCAN with a U was up to 1.5 eV too narrow. We have tested no fluoride, whose gap may be several eV too narrow.", "r²SCAN+U+rVV10 can choose the wrong magnetic order, or give one to a crystal that really has none."], "caution": "The crystal's structure or ground state is in some doubt; see the notes after the results.", "structure": {"cell": {"a": 5.769, "c": 9.279}, "sites": [["N", "2a", 0, 0, 0], ["N", "2b", "1/3", "2/3", 0.2286], ["H", "2a", 0, 0, 0.3898], ["H", "2b", "1/3", "2/3", 0.3386], ["H", "6c", 0.0967, 0.9033, 0.5362], ["H", "6c", 0.4294, 0.5706, 0.1912], ["Mn", "2b", "1/3", "2/3", 0.8562], ["F", "6c", 0.1844, 0.8156, 0.744], ["F", "6c", 0.4817, 0.5183, 0.9687]], "relaxed_in": "r²SCAN+U+rVV10 (U = 1.7 eV on Mn)", "starting_structure": "a calculated one from the Materials Project"}, "values": {"filled_shells": {"N 2p": {"electrons_per_atom": 4.2, "centre_eV": -5.43, "lower_mark_eV": -5.7, "upper_mark_eV": -3.7}, "H 1s": {"electrons_per_atom": 0.4, "centre_eV": -5.49, "lower_mark_eV": -5.7, "upper_mark_eV": -4.7}, "Mn 3d": {"electrons_per_atom": 4.6, "centre_eV": -3.01, "lower_mark_eV": -4.4, "upper_mark_eV": -0.1}, "F 2p": {"electrons_per_atom": 5.6, "centre_eV": -1.55, "lower_mark_eV": -3.6, "upper_mark_eV": -0.3}}, "shares_within_0.3_eV_of_the_valence_band_top_percent": {"F 2p": 68, "Mn 3d": 29, "N 2p": 1, "the rest": 1}, "shares_within_0.3_eV_of_the_conduction_band_bottom_percent": {"Mn 3d": 58, "F 2p": 37, "the rest": 4}, "shares_of_the_highest_filled_state_percent": {"F 2p": 64, "Mn 3d": 34, "N 2p": 1, "the rest": 1}, "shares_of_the_lowest_empty_state_percent": {"Mn 3d": 59, "F 2p": 36, "H 1s": 1, "the rest": 4}, "other_spins_edge_below_the_valence_band_top_eV": 0.23, "other_spins_edge_above_the_conduction_band_bottom_eV": 0.68, "top_and_bottom_have_opposite_spins": false}, "ground_state": {"method": "r²SCAN+U+rVV10", "program": "our DFT code", "energy_above_hull_meV_per_atom": 31, "magnetic_order": "ferromagnetic", "kind_of_order_is_decided_in_this_method": false}, "notes_on_the_results": {"notes": ["The remaining notes are on the crystal's structure and ground state.", "The magnetic order is undecided, since the lowest states are too close to rank with confidence.", "The gap depends on the order: in r²SCAN+U+rVV10 and on the same k-points, another state, with opposed spins and no net moment, has a gap that is 0.06 eV wider."]}, "run_times": {"this_property": ["Our DFT code, r²SCAN+U+rVV10 single point with density of states (34 atoms, 75 k-points, 726-point k-mesh for the density of states, spin-polarised): 41 s on 16 vCPUs (AMD EPYC)."]}}